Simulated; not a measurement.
{"formula": "Ba2RhAgGa", "space_group": "P4/nmm", "property": "electric field gradients and quadrupole couplings", "method": {"name": "r²SCAN", "program": "dft", "known_error": "In our tests on 74 crystals, 83 quadrupole couplings of various elements lay typically 10% from the measured ones, and within 25% four times in five, though small ones can be far off."}, "notes": ["The gradients are for atoms at rest. Vzz is the tensor's principal value of largest size. A coupling is the size of eQVzz/h, for the isotope's tabulated quadrupole moment Q (Stone, IAEA, INDC(NDS)-0833, 2021). A site's number counts its element's sites in the structure's order."], "caution": "Some of these results are doubtful; see the notes after them.", "structure": {"origin_choice": 2, "cell": {"a": 4.574, "c": 15.492}, "sites": [["Ba", "2c", 0.25, 0.25, 0.1584], ["Ba", "2c", 0.25, 0.25, 0.6083], ["Rh", "2a", 0.75, 0.25, 0], ["Ag", "2c", 0.25, 0.25, 0.3871], ["Ga", "2c", 0.25, 0.25, 0.9306]], "relaxed_in": "r²SCAN", "starting_structure": "a calculated one from the Alexandria database"}, "values": {"sites": {"Ba1": {"Vzz_1e21_V_per_m2": -6.66, "asymmetry": 0.0, "isotope": "137Ba", "quadrupole_coupling_size_MHz": 38.0, "highest_NQR_line_MHz": 19.0}, "Ba2": {"Vzz_1e21_V_per_m2": 2.71, "asymmetry": 0.0, "isotope": "137Ba", "quadrupole_coupling_size_MHz": 15.4, "highest_NQR_line_MHz": 7.72}, "Rh": {"Vzz_1e21_V_per_m2": 2.98, "asymmetry": 0.0}, "Ag": {"Vzz_1e21_V_per_m2": -4.31, "asymmetry": 0.0}, "Ga": {"Vzz_1e21_V_per_m2": 1.68, "asymmetry": 0.0, "Vzz_axis": "along c", "isotope": "69Ga", "quadrupole_coupling_size_MHz": 6.93, "highest_NQR_line_MHz": 3.47}}}, "ground_state": {"method": "r²SCAN", "program": "dft", "energy_above_hull_meV_per_atom": 76, "magnetic_order": "none"}, "notes_on_the_results": {"notes": ["By Löwdin's projections, Ga's p orbital along the axis of Vzz holds 0.81 electrons, and the two across it 0.69 each on average. These counts move charge from anions to cations, so they compare only between sites with like neighbours, and to about 0.03 electron. In our tests an imbalance of under 0.2 electron followed the gradient poorly.", "At Ba1, Ba2, Rh and Ag, a coarser mesh of k-points may change the gradient by up to a quarter, or by 0.04 × 10²¹ V/m² where it is small."]}, "run_times": {"this_property": ["r²SCAN single point with electric field gradients, 2 runs (10 atoms): 13 s (588 k-points) and 24 s (1,296 k-points) on 16 vCPUs (AMD EPYC).", "r²SCAN single point (10 atoms, 288 k-points): 50 s on 4 vCPUs (Intel Xeon).", "Together these used 13 vCPU-minutes."]}}